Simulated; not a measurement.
{"formula": "Cu2ZnGeTe3S", "space_group": "Cm", "property": "point defect", "of": {"defect": "Te on S's site"}, "method": {"name": "r²SCAN+rVV10 supercell at one k-point, searched from several starting structures in PBEsol, corrected for its size, and set against HSE06's band edges", "program": "VASP 6.6.1, with our DFT code for the band edges and the permittivity, and pydefect 0.10.1 for the correction", "known_error": "This sort of defect wasn't checked systematically, but donors' levels deeper than 0.1 eV were 0.4 eV from measured ones on average, and anion vacancies' 0.6 eV; formation energies were 0.5 eV off for Schottky and Frenkel pairs, nearly all in halides, and a like calculation of neutral oxygen vacancies was 0.8 eV off; those tests had no host whose gap r²SCAN closes."}, "notes": ["Charges from +2 to −2 were calculated, in a supercell of 48 atoms whose images lie 10.9 Å apart. There, at one mean-value k-point, away from Γ, VASP relaxed 15 defect structures with PBEsol, and then, with r²SCAN+rVV10, the best at each charge that the defect held. A relaxation stops, often at its first step in the second functional, once it is predicted to gain under 4 meV more in the first or 8 meV in the second, and that gain is counted. One that runs out of steps may have up to 50 meV left. The size correction (after Kumagai and Oba) uses a static permittivity of 10.8 to 11.8 by axis, from our DFT code's perturbation theory with r²SCAN. That functional gives this crystal next to no gap, so the permittivity is a rough one, from a coarse k-mesh that avoids the points of high symmetry, and with the response to a field in HSE06.", "An electron that might trap itself beside it wasn't sought. Only the nearest neighbours are listed, so longer bonds may be left out.", "The remaining notes are on the crystal's structure and ground state.", "r²SCAN+rVV10 puts Cu's and Ag's filled d levels too high, so such a compound's gap is typically 0.6 to 1.1 eV too narrow, and can close."], "caution": "Some of these results are doubtful; see the notes after them.", "structure": {"cell": {"a": 8.185, "b": 8.263, "c": 7.051, "beta": 124.96}, "sites": [["Cu", "4b", 0, 0.2235, 0], ["Zn", "2a", 0.4655, 0, 0.4591], ["Ge", "2a", 0.0059, 0, 0.4673], ["Te", "2a", 0.613, 0, 0.2034], ["Te", "4b", 0.1221, 0.2503, 0.7407], ["S", "2a", 0.112, 0, 0.2246]], "relaxed_in": "r²SCAN+rVV10", "starting_structure": "a calculated one from the Open Quantum Materials Database"}, "values": {"host_band_gap_eV": 0.49, "stable_charges": [0], "transition_levels": [], "formation_energy_with_fermi_level_at_valence_band_top_eV": {"0": -0.22}, "formation_energy_with_fermi_level_in_mid_gap_eV": -0.22, "growth_for_these_energies": {"favours_the_defect": "most", "chemical_potentials_from_elements_at_0_K_eV": {"Te": 0.0, "S": -0.88}, "in_equilibrium_with": ["the phases into which the crystal would decompose, in its place", "solid ZnS from the Materials Project", "solid ZnTe from the Materials Project"]}, "opposite_growth": {"chemical_potentials_from_elements_at_0_K_eV": {"Te": 0.0, "S": -0.63}, "in_equilibrium_with": ["the phases into which the crystal would decompose, in its place", "solid GeTe from Alexandria", "solid Cu₃GeTe₄ (structure by analogy)", "solid Cu₅Ge₂S₇ (structure by analogy)"], "adds_to_formation_energy_eV": 0.25}}, "ground_state": {"method": "r²SCAN+rVV10", "program": "our DFT code", "energy_above_hull_meV_per_atom": 61, "magnetic_order": "none"}, "notes_on_the_results": {"notes": ["Its formation energy is below zero at every Fermi level, so either the crystal takes up this defect in bulk, or a competing phase that would limit it isn't listed.", "Aligned by the mean electrostatic potential, HSE06's valence-band top lies 0.41 eV below r²SCAN+rVV10's, and its conduction-band bottom 0.11 eV above r²SCAN+rVV10's, whose bands overlap by 0.03 eV with the supercell's settings. Since its bands meet or nearly do, r²SCAN+rVV10's edges needn't be the same states as HSE06's, so whatever rests on them is rough. Spin–orbit coupling is left out, and may narrow that gap by up to a few tenths of an eV. Unless it is said below, a deep level stays put while those edges move, so its depth changes by that edge's shift.", "The defect is neutral at every Fermi level, with no level in the gap.", "At a charge of 0, it has 2 Cu at 2.51 Å, 1 Ge at 2.59 Å and 1 Zn at 2.62 Å, where S had 2 Cu at 2.26 Å, 1 Ge at 2.32 Å and 1 Zn at 2.37 Å.", "These energies put the crystal 61 meV per atom above its competing phases of other formulas, so it is taken as level with them, which narrows the chemical potentials' range or fixes them.", "No growth is in equilibrium with so unstable a crystal. Its own atoms' chemical potentials are on average 0.06 eV higher than those that are used, and one element's may be many times that, which would shift the formation energies, but not the levels."]}, "run_times": {"this_property": ["Our DFT code, r²SCAN single point, 2 runs (8 atoms): 25 s (60 k-points) and 35 s (200 k-points) on 4 vCPUs (Intel Xeon).", "Our DFT code, r²SCAN single point with band energies, 4 runs (8 atoms): from 14 s (100 k-points, bands at 4 k-points) to 1.8 min (128 k-points, bands at 1,053 k-points) on 4 vCPUs (Intel Xeon), summing to 3.5 min.", "Our DFT code, HSE06 single point with band energies, 2 runs (8 atoms, 75 k-points): 76 s (bands at 5 k-points) and 1.9 min (bands at 3 k-points) on 16 vCPUs (AMD EPYC).", "Our DFT code, HSE06 single point (8 atoms, 75 k-points): 72 s on 16 vCPUs (AMD EPYC).", "Our DFT code, r²SCAN DFPT permittivity and Born charges with their ground state, stopped by an error (8 atoms, 45 k-points): 2.6 min on 16 vCPUs (AMD EPYC).", "Our DFT code, HSE06 DFPT permittivity and Born charges with their ground state (8 atoms, 45 k-points): 14 min on 16 vCPUs (AMD EPYC).", "Our DFT code, r²SCAN DFPT Γ-point phonons with their ground state (8 atoms, 45 k-points): 30 min on 4 vCPUs (AMD EPYC 9R45).", "pydefect, finite-size charge corrections, 12 runs: 2 to 3 s each on 4 vCPUs (AMD EPYC), summing to 26 s.", "Its runs, timed or not, include those on the perfect crystal, and any on an element, but not those behind its hull of competing phases."]}}